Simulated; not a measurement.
{"formula": "GdS2", "space_group": "P2_1/c", "property": "band gap", "method": {"name": "HSE06, without phonons or spin–orbit coupling", "program": "dft", "known_error": "In our tests on 150 semiconductors to which it gave 1 to 4 eV, HSE06 missed the measured gap by 0.3 eV on average, and was up to about 1 eV too narrow in ionic ones."}, "notes": ["HSE06 with spin–orbit coupling isn't set up here for magnets.", "Coordinates of k are in the reciprocal axes of the conventional cell.", "The remaining notes are on the crystal's structure and ground state.", "r²SCAN can choose the wrong magnetic order, or give one to a crystal that really has none."], "structure": {"cell": {"a": 7.956, "b": 3.952, "c": 7.915, "beta": 90.15}, "sites": [["Gd", "4e", 0.2243, 0.2112, 0.3706], ["S", "4e", 0.1321, 0.7377, 0.1257], ["S", "4e", 0.4967, 0.6584, 0.3906]], "relaxed_in": "r²SCAN", "starting_structure": "a calculated one from the Materials Project"}, "values": {"band_gap_eV": 1.13, "gap_type": "indirect", "valence_top_at": "zone-boundary point k = (0.5, 0.5, −0.5)", "conduction_bottom_at": "Γ", "least_direct_gap_eV": 1.89, "least_direct_gap_at": "Γ", "band_gap_with_spin_orbit_eV": null}, "ground_state": {"method": "r²SCAN", "program": "dft", "energy_above_hull_meV_per_atom": 5, "band_gap_eV": 0.73, "magnetic_order": "antiferromagnetic"}, "run_times": {"this_property": ["HSE06 single point (12 atoms, 36 k-points, spin-polarised): 62 s on 16 vCPUs (AMD EPYC).", "PBEsol+U single point, 2 runs (12 atoms, 12 k-points, spin-polarised): 10 to 17 s each on 4 vCPUs (Intel Xeon).", "PBEsol+U search for the lowest filling of the orbitals (12 atoms, 12 k-points, spin-polarised, light settings): 44 s on 4 vCPUs (Intel Xeon Platinum 8488C).", "HSE06 single point (12 atoms, 36 k-points, spin-polarised): 91 s on 16 vCPUs (AMD EPYC).", "Together these used 46 vCPU-minutes."]}}